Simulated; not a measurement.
{"formula": "Ba2YRuO6", "space_group": "Fm-3m", "property": "relaxed structure and formation energy", "method": {"name": "r²SCAN", "program": "our DFT code", "known_error": "On oxides and halides in our tests, it missed measured formation enthalpies by 0.07 eV per atom and volumes by 1% on average. Its competing phases and elements may have used one too. Put on one zero, their energies agreed within 0.13 meV per atom in nine of ten, but about one magnetic run in fifty ended in another state."}, "notes": ["A learned potential took the relaxation's first steps, and DFT finished it. No distortion of lower symmetry was looked for, except any that an order of spins or orbitals brings, so the crystal may be unstable against one.", "The hull is built from a list of measured and predicted phases of these elements, in the same method. Most of those were relaxed by a learned potential and then loosely by DFT, which in a few left the potential's cell as it was.", "In our tests the cohesive energies of 22 transition metals missed by 0.4 eV per atom on average, and a compound carries its elements' errors in proportion.", "Our list of phases has no other structure of this formula, so none was compared.", "Its gap is called direct or indirect in the zone of the magnetic cell, which is twice as large as the crystal's primitive cell and folds its bands.", "The calculation leaves out spin–orbit coupling, which is strong on Ru, and can change or remove the moments, and with them the order and any gap.", "r²SCAN can choose the wrong magnetic order, or give one to a crystal that really has none."], "caution": "Some of these results are doubtful; see the notes after them.", "structure": {"cell": {"a": 8.353}, "sites": [["Ba", "8c", 0.25, 0.25, 0.25], ["Y", "4a", 0, 0, 0], ["Ru", "4b", 0.5, 0.5, 0.5], ["O", "24e", 0.2658, 0, 0]], "relaxed_in": "r²SCAN", "before_relaxation": {"source": "a measured one from the Crystallography Open Database", "space_group": "Fm-3m", "cell": {"a": 8.339}, "sites": [["Ba", "8c", 0.25, 0.25, 0.25], ["Y", "4a", 0, 0, 0], ["Ru", "4b", 0.5, 0.5, 0.5], ["O", "24e", 0.2657, 0, 0]]}}, "values": {"formation_energy_eV_per_atom": -2.753, "energy_above_hull_meV_per_atom": 0, "cohesive_energy_eV_per_atom": 5.91, "band_gap_eV": 0.94, "gap_is_direct": false, "least_direct_gap_eV": 1.14, "density_g_per_cm3": 6.39, "volume_Å3_per_atom": 14.57, "magnetic_order": "antiferromagnetic", "kind_of_order_is_decided_in_this_method": true, "net_moment_μB_per_formula_unit": 0.0, "dimensions_of_bonding": 3, "is_polar": false, "nearest_neighbours_Å": {"Ru–O": 1.96, "Y–O": 2.22, "Ba–O": 2.96}, "neighbours": {"Ba": "12 O at 2.96 Å [BaO₁₂ cuboctahedron]", "Y": "6 O at 2.22 Å [YO₆ octahedron]", "Ru": "6 O at 1.96 Å [RuO₆ octahedron]", "O": "1 Ru at 1.96 Å, 1 Y at 2.22 Å and 4 Ba at 2.96 Å"}, "shortest_distances_of_other_pairs_Å": {"Ba–Y": 3.62, "Ba–Ru": 3.62}, "lowest_mixture_of_other_formulas": [{"formula": "Ba3YRu2O9", "space_group": "P6_3/mmc", "share_of_atoms": 0.375, "formation_energy_eV_per_atom": -2.52, "structure_is_from": "the Materials Project"}, {"formula": "Ba5Ru2O9(O2)", "space_group": "C2/c", "share_of_atoms": 0.225, "formation_energy_eV_per_atom": -2.271, "structure_is_from": "the Materials Project"}, {"formula": "Ba5Ru2O10", "space_group": "C222_1", "share_of_atoms": 0.212, "formation_energy_eV_per_atom": -2.357, "structure_is_by_analogy": true}, {"formula": "Y2O3", "space_group": "Ia-3", "share_of_atoms": 0.188, "formation_energy_eV_per_atom": -3.871, "structure_is_from": "the Materials Project"}], "energy_above_that_mixture_meV_per_atom": -70}, "measured": ["Measured at an unlisted temperature: a = 8.339 Å (Battle and Jones, Journal of Solid State Chemistry 78, 108, 1989; COD 1529601). The relaxed volume is 0.5% larger. In the measured cell, the relaxed fractional coordinates put every atom within 0.01 Å of its measured place.", "The measured magnetic order is antiferromagnetic, in a type I fcc pattern, by neutron diffraction, at low temperature (quoted by Thompson et al., Physical Review B, 2016).", "The measured ordered moment of its Ru atoms is 2.05 μB, at 1.8 K, by polarised neutron scattering, on a powder (Nilsen et al., Physical Review B, 2015).", "Another published value of the ordered moment of its Ru atoms is 2.56 μB, at 5 K, by neutron diffraction, on a powder (Paddison et al., npj Quantum Materials, 2024).", "The measured Néel temperature is 36 K (quoted by Thompson et al., Physical Review B, 2016).", "The measured Weiss temperature is −571 K (quoted by Nilsen et al., Physical Review B, 2015).", "A real order can be non-collinear, or repeat over a longer distance than any of the few arrangements that are calculated.", "An ordered moment that is measured by neutrons includes the orbital part, and in an antiferromagnet is lowered by zero-point fluctuations of the spins, while a calculated one is the spin within a sphere.", "Measured: volume 14.50 Å³/atom (diffraction)."], "repeats": [{"of": "relaxation and ground state", "report": ["VASP relaxed Ba₂YRuO₆ again in r²SCAN, from our DFT code's structure but with its own starting spins, with VASP's own PAW files and energies of the elements. Our DFT code's values are in brackets.", "It has space group Fm-3m, with a = 8.354 Å (8.353 Å).", "Formation energy: −2.760 eV per atom (−2.753).", "Volume: 14.58 Å³ per atom (14.57).", "Gap: 0.94 eV (0.94).", "Net moment: 0.00 μB per formula unit (0.00).", "Largest site moment: 1.57 μB (1.57).", "Magnetism: antiferromagnetic, with no net moment. Spins are opposed in 2/3 of the Ru–Ru pairs at 5.91 Å and in none at 8.35 Å. The spins form alternating (100) layers, 4.2 Å apart. The moments within atomic spheres, whose radii are about 0.4 of each atom's shortest bond and so grow with it, are Ru ±1.57, O ±0.11 μB.", "This is the lowest state found from four collinear starts. On the structure relaxed from parallel spins, rougher runs with fewer k-points give the states these energies in meV per Ru, by the share of Ru–Ru pairs that are opposed: this order (2/3 at 5.91 Å), −45; half at 5.91 Å, −37; parallel, 0; no moments, +921. With the full k-points, and relaxed only where that promised a gain, this state lies 49 meV per Ru below parallel spins. Relaxing this order promised next to no gain, so its structure is the one to which the parallel start relaxed. In the list, the state at +921 is a metal."], "run_times": {"this_calculation": ["The learned potential PET-OMat, finite-difference Hessian to precondition DFT's relaxation (10 atoms): 11 s on 4 vCPUs (AMD EPYC)."]}}], "notes_on_the_results": {"notes": ["The formation energy is relative to bcc Ba, hcp Y (ferromagnetic in r²SCAN, unlike the real metal; the moments lower it by about 40 meV per atom), hcp Ru and O₂ molecules.", "The Ba₅Ru₂O₁₀ in the mixture lies 10 meV per atom below a measured form, which is in space group P6_3/mmc (COD 4030644).", "The relaxed crystal is itself among the listed phases, one from the Materials Project, and the Materials Project or the COD lists a sample in its space group.", "Without a U, the gap in r²SCAN of a compound with moments on an open d shell can be several times too narrow."]}, "run_times": {"relaxation_and_ground_state": ["Our DFT code, r²SCAN single point, 9 runs: from 7 s (10 atoms, 5×5×5 k-mesh, light settings) to 15 s (20 atoms, 64 k-points, spin-polarised, light settings) on 4 vCPUs (AMD EPYC), summing to 94 s.", "Our DFT code, r²SCAN single point (20 atoms, 150 k-points, spin-polarised): 12 s on 16 vCPUs (AMD EPYC).", "Our DFT code, r²SCAN relaxation (10 atoms, 5×5×5 k-mesh, spin-polarised, 5 steps): 13 s on 4 vCPUs (AMD EPYC).", "Our DFT code, r²SCAN single point with band energies, 2 runs (20 atoms, 150 k-points, spin-polarised): 13 s (bands at 12 k-points) and 24 s (bands at 68 k-points) on 16 vCPUs (AMD EPYC).", "Together these used 20 vCPU-minutes."]}}